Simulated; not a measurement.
{"formula": "Ag2As2O7", "space_group": "Fd-3m", "property": "magnetic ground state among collinear orders", "method": {"name": "r²SCAN", "program": "dft", "known_error": "On oxides and halides that come out as metals without a U in our tests, it told rightly whether a magnet has a net moment or is an antiferromagnet in 25 of 44, and gave moments to 32 of 38 that have no magnetic order. Its competing phases and elements may have used any of our builds. Put on one zero, their energies agreed within 0.13 meV per atom in nine of ten, but about one magnetic run in fifty ended in another state."}, "notes": ["The moments are spins alone, and a site's is that within a sphere whose radius is about 0.4 of its atom's shortest bond.", "Without a U, r²SCAN can turn an insulating oxide or halide with moments into a metal.", "r²SCAN can give a metal moments that are too large, or that the real one lacks, and can choose the wrong order."], "caution": "Some of these results are doubtful; see the notes after them.", "structure": {"origin_choice": 2, "cell": {"a": 9.724}, "sites": [["Ag", "16c", 0, 0, 0], ["As", "16d", 0.5, 0.5, 0.5], ["O", "8a", 0.125, 0.125, 0.125], ["O", "48f", 0.4305, 0.125, 0.125]], "relaxed_in": "r²SCAN", "starting_structure": "a calculated one from the Open Quantum Materials Database"}, "values": {"magnetic_order": "antiferromagnetic", "kind_of_order_is_decided_in_this_method": false, "net_moment_μB_per_formula_unit": 0.0, "site_moments_μB": {"Ag": [0.34, -0.34]}, "list_of_orders": [{"order": "the ground state's order (spins opposed in 2/3 of the Ag–Ag pairs at 3.44 Å and 1/3 at 5.96 Å)", "energy_meV_per_magnetic_atom": -20}, {"order": "spins opposed in half of the Ag–Ag pairs at 3.44 Å and half at 5.96 Å", "energy_meV_per_magnetic_atom": -9.2}, {"order": "spins opposed in 1/3 of the Ag–Ag pairs at 3.44 Å and 2/3 at 5.96 Å (0.2 μB on Ag)", "energy_meV_per_magnetic_atom": -7.2}, {"order": "spins opposed in 2/3 of the Ag–Ag pairs at 3.44 Å and 2/3 at 5.96 Å", "energy_meV_per_magnetic_atom": -4.4}, {"order": "parallel spins", "energy_meV_per_magnetic_atom": 0}]}, "ground_state": {"method": "r²SCAN", "program": "dft", "energy_above_hull_meV_per_atom": 92}, "notes_on_the_results": {"notes": ["By their coarse meshes of k-points, the list's energies can be several meV off.", "Another structure of this formula, one built by analogy with a form of Cu₂As₂O₇, in space group C2/c, lies 44 meV per atom below the crystal.", "The magnetic order is undecided, since the states that were compared may fill their orbitals differently. The values are for the one that ends lowest. Spins are opposed in 2/3 of the Ag–Ag pairs at 3.44 Å.", "This is the lowest state found from 14 collinear starts. The list's distances and energies, per Ag, are from rougher runs with fewer k-points, on the structure relaxed from parallel spins. With the two compared states relaxed and with the full k-points, this state lies 24 meV per Ag below parallel spins. The list leaves out the state without moments, which lies at +5.1.", "This order drops a symmetry axis through the Ag ions, whose partly filled d level can then take a filling of its orbitals that parallel spins may have missed. So its difference from parallel spins may not be a coupling of the spins, and the order is in doubt.", "In its magnetic order, a distortion shifts atoms by up to 0.03 Å, which is averaged out in the structure that is given. Before that averaging, Ag has 8 O (2 at 2.11 and 6 at 2.44 to 2.48 Å)."]}}